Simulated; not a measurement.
{"formula": "MnVS3", "space_group": "P2_1/m", "property": "orbital make-up of the electronic states", "method": {"name": "r²SCAN, with Löwdin's projections of the states", "program": "our DFT code", "known_error": "In our tests on 61 crystals, our DFT code and VASP agreed within 0.05 eV on a centre and 1 point on a share nine times in ten, but another choice of orbitals often changes a share by 10 to 60% of itself, and typically moves a centre by 0.1 eV, or by 0.3 for an early metal's d and 0.7 for a metal's p."}, "notes": ["Our DFT code projects the states on free atoms' orbitals, made orthogonal by Löwdin's method, and our own script averages over energy, so counts and shares are approximate.", "A shell's centre is the mean energy of the middle 80% of its filled states, over all its element's atoms, and its marks are the means around their 10% and 90% points. Its count includes its share of the bonds, so a formally empty shell has one too.", "Energies are from the Fermi level, and states are counted down to −12 eV, or −17 for V 3d and S 3p. A shell may have gaps between its marks, so its centre is a mean and needn't be a level. Weight in a distant band can pull a mark far out, and the centre too.", "Densities of states are of both spins, and are converged to about 5%, except beside narrow peaks and in dips. Those at the Fermi level are averaged over about 0.1 eV, so beside a steep edge they take in its tail.", "The rest of the states lies in shells that aren't named, such as most elements' outer s, or in no orbital, as between the atoms. Most metals' empty p shells aren't projected on, so their neighbours' counts and shares take in part of that weight.", "The remaining notes are on the crystal's structure and ground state.", "Without a U, r²SCAN can turn an insulating sulfide or selenide with moments into a metal, as r²SCAN did GaV₄S₈ in our tests, though most such metals had no gap in HSE06 either.", "r²SCAN can give a metal moments that are too large, or that the real one lacks, and can choose the wrong order."], "structure": {"cell": {"a": 6.057, "b": 3.519, "c": 8.457, "beta": 102.9}, "sites": [["Mn", "2e", 0.2234, 0.25, 0.4828], ["V", "2e", 0.3869, 0.25, 0.8535], ["S", "2e", 0.5291, 0.25, 0.3377], ["S", "2e", 0.7487, 0.25, 1.0046], ["S", "2e", 0.996, 0.25, 0.6733]], "relaxed_in": "r²SCAN", "starting_structure": "a calculated one from the Alexandria database"}, "values": {"filled_shells": {"Mn 3d": {"electrons_per_atom": 5.3, "centre_eV": -3.46, "lower_mark_eV": -5.2, "upper_mark_eV": -1.3}, "V 3d": {"electrons_per_atom": 3.7, "centre_eV": -2.2, "lower_mark_eV": -5.9, "upper_mark_eV": -0.3}, "S 3p": {"electrons_per_atom": 4.7, "centre_eV": -3.6, "lower_mark_eV": -5.7, "upper_mark_eV": -1.5}}, "states_at_the_fermi_level_per_eV_per_atom": 0.34, "mean_states_per_eV_per_atom_in_ranges_from_the_fermi_level": {"−1.5 to 0 eV": 0.46, "−0.3 to 0 eV": 0.46, "0 to 0.3 eV": 0.39, "0 to 1.5 eV": 0.43}, "shares_at_the_fermi_level_percent": {"S 3p": 42, "V 3d": 33, "Mn 3d": 22, "the rest": 4}, "states_at_the_fermi_level_per_eV_per_atom_of_its_element": {"Mn 3d": 0.36, "V 3d": 0.55, "S 3p": 0.23}}, "ground_state": {"method": "r²SCAN", "program": "our DFT code", "energy_above_hull_meV_per_atom": 39, "magnetic_order": "antiferromagnetic"}, "notes_on_the_results": {"notes": ["Within 1.5 eV of the Fermi level the density of states, per eV and atom and averaged over about 0.1 eV, is highest (0.74) at −0.70 eV. It stays above half of that from −0.97 to −0.03 eV. Within 1.5 eV of the Fermi level it is lowest (0.068) at +0.65 eV."]}, "run_times": {"this_property": ["Our DFT code, r²SCAN single point with density of states (20 atoms, 180 k-points, 836-point k-mesh for the density of states, spin-polarised): 99 s on 16 vCPUs (AMD EPYC)."]}}